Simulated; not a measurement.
{"formula": "NaSmSe2", "space_group": "R-3m", "property": "Seebeck coefficient against doping and temperature", "of": {"carriers": "holes"}, "method": {"name": "Boltzmann equation at a constant relaxation time, on r²SCAN's bands with spin–orbit coupling and without rVV10", "program": "VASP 6.6.1 and BoltzTraP2 26.3.1", "known_error": "In our only tests with gaps over 1 eV in r²SCAN, on three oxides and TiCoSb, whose gaps reach 2.2 eV, it fell short of all 14 measured coefficients, typically by a third."}, "notes": ["The bands are VASP's, with its own PAW files, since our DFT code can't give spin–orbit coupling with the PAW files that we made to hold 4f in the core. So their gap without the coupling can differ from the ground state's.", "BoltzTraP2 interpolated the bands from 283 k-points that symmetry leaves distinct, and misses further points near the edges by about 1 meV.", "Each mass is that of one parabolic band with as many holes and the same conductivity or Seebeck coefficient.", "The values without an axis are for grains of all orientations side by side.", "While one sign of carrier conducts, the coefficient depends on how the relaxation time changes with energy, and not on its length. The second set of values has scattering in proportion to the density of states, which in doped crystals missed measurements by more, nearly always falling short, and sometimes had the wrong sign.", "The highest power factor is sought among the dopings of 10¹⁷ to 10²¹ per cm³ that give the coefficient the carriers' own sign, and leave the Fermi level within 0.5 eV of the gap.", "Doping only moves the Fermi level in the static crystal's bands, which is crude at 10²¹ per cm³. Phonon drag and polarons are left out, and whether the crystal can be so doped or so heated isn't calculated.", "The remaining notes are on the crystal's structure and ground state.", "Sm is calculated as trivalent, with its 4f electrons held in the core, so their moment and levels are left out. Its PAW file is pslibrary's, regenerated with an added f projector that was set by agreement with VASP.", "Sm's empty 4f level may really lie below the conduction band, and narrow the gap.", "The gap in r²SCAN+rVV10 is usually too narrow, unless a real 4f level lies inside it."], "caution": "Some of these results are doubtful; see the notes after them.", "values": {"net_doping_per_cm3": [1e+18, 1e+19, 1e+20, 1e+21], "seebeck_coefficient_microvolt_per_K": {"300 K": [518, 328, 173, 49], "600 K": [645, 448, 258, 94], "900 K": [703, 505, 310, 132]}, "seebeck_coefficient_with_scattering_by_density_of_states_microvolt_per_K": {"300 K": [390, 203, 86, 29], "600 K": [542, 347, 176, 55], "900 K": [619, 422, 234, 79]}, "seebeck_coefficient_by_axis_microvolt_per_K": {"a": {"300 K": [503, 314, 165, 53], "600 K": [642, 445, 258, 99], "900 K": [706, 508, 314, 140]}, "c": {"300 K": [572, 377, 193, 41], "600 K": [654, 456, 259, 80], "900 K": [695, 496, 299, 112]}}, "conductivity_over_relaxation_time_1e18_per_ohm_m_s": {"300 K": [0.029, 0.29, 2.6, 23], "600 K": [0.025, 0.25, 2.4, 21], "900 K": [0.023, 0.23, 2.2, 20]}, "conductivity_over_relaxation_time_by_axis_1e18_per_ohm_m_s": {"a": {"300 K": [0.035, 0.33, 2.8, 25], "600 K": [0.027, 0.27, 2.6, 23], "900 K": [0.025, 0.25, 2.4, 22]}, "c": {"300 K": [0.019, 0.19, 2.2, 19], "600 K": [0.02, 0.2, 2.1, 17], "900 K": [0.019, 0.19, 1.8, 15]}}, "undoped_seebeck_coefficient_microvolt_per_K": {"900 K": -488}, "undoped_seebeck_coefficient_with_scattering_by_density_of_states_microvolt_per_K": {"900 K": -608}, "undoped_seebeck_coefficient_by_axis_microvolt_per_K": {"a": {"900 K": -514}, "c": {"900 K": -413}}, "undoped_conductivity_over_relaxation_time_1e18_per_ohm_m_s": {"900 K": 4.5e-05}, "undoped_conductivity_over_relaxation_time_by_axis_1e18_per_ohm_m_s": {"a": {"900 K": 5e-05}, "c": {"900 K": 3.5e-05}}, "undoped_carriers_of_each_sign_per_cm3": {"900 K": 620000000000000.0}, "fermi_level_below_the_valence_band_top_eV": {"300 K": [-0.08, -0.02, 0.06, 0.22], "600 K": [-0.24, -0.12, 0.01, 0.21], "900 K": [-0.42, -0.24, -0.06, 0.18]}, "conductivity_mass_in_electron_masses": {"300 K": [0.96, 0.98, 1.1, 1.2], "600 K": [1.1, 1.1, 1.2, 1.3], "900 K": [1.2, 1.2, 1.3, 1.4]}, "seebeck_mass_in_electron_masses": {"300 K": [1.2, 1.3, 1.6, 1.7], "600 K": [1.6, 1.6, 1.7, 1.7], "900 K": [1.7, 1.7, 1.7, 1.7]}, "highest_power_factor_over_relaxation_time_1e10_W_per_m_K2_s": {"300 K": 9.0, "600 K": 22, "900 K": 35}, "doping_at_that_power_factor_per_cm3": {"300 K": 3e+20, "600 K": 4e+20, "900 K": 7e+20}, "seebeck_coefficient_at_that_power_factor_microvolt_per_K": {"300 K": 116, "600 K": 149, "900 K": 156}, "gap_of_these_bands_eV": 1.97}, "structure": {"cell": {"a": 4.191, "c": 20.617}, "sites": [["Na", "3a", 0, 0, 0], ["Sm", "3b", 0, 0, 0.5], ["Se", "6c", 0, 0, 0.2458]], "relaxed_in": "r²SCAN+rVV10", "starting_structure": "a calculated one from the Materials Project"}, "ground_state": {"method": "r²SCAN+rVV10", "program": "our DFT code", "energy_above_hull_meV_per_atom": 0, "magnetic_order_without_4f_moments": "none"}, "notes_on_the_results": {"notes": ["The bands have a gap of 1.97 eV, against a gap of 2.13 eV without spin–orbit coupling. The 4f electrons of Sm are held in the core. That leaves out their moments, which would scatter the carriers, and their levels, which may lie in the gap and trap them.", "Within 0.3 eV of their top, the valence bands have maxima at Γ (one valley) and at Γ (one valley, 0.05 eV lower).", "The undoped values hang on the gap, and the coefficient above all on the assumption that electrons and holes have the same relaxation time. At 900 K they hold only for a perfect crystal, since a real one's defects can outnumber so few carriers. At 900 K the coefficient can be tens of μV/K off, since the sums count no state over 18 kT from the Fermi level. At 300 and 600 K the gap is too wide for the sums to give them.", "The remaining notes are on the crystal's structure and ground state.", "An estimate puts this formula's other structure higher. It rests on a stored DFT result in VASP's r²SCAN+rVV10, shifted by a fit to the scale of our DFT code's r²SCAN+rVV10. Only the shift depends on a structure that a learned potential relaxed."]}, "run_times": {"this_property": ["VASP, r²SCAN single point, 2 runs (4 atoms): 23 s (49 k-points, light settings) and 53 s (196 k-points) on 4 vCPUs (Intel Xeon).", "VASP, r²SCAN single point with band energies (4 atoms, 108 k-points, bands at 78 k-points): 91 s on 4 vCPUs (AMD EPYC).", "VASP, r²SCAN+SOC single point with band energies, 3 runs (4 atoms, 108 k-points): from 4.6 min (bands at 151 k-points) to 4.9 min (bands at 124 k-points) on 16 vCPUs, summing to 14 min.", "BoltzTraP2, band interpolation and Boltzmann transport (4 atoms, 5 bands, 283 irreducible k-points): 5 s on 4 vCPUs (Intel Xeon).", "BoltzTraP2, band interpolation and search for valleys (4 atoms, 5 bands, 283 irreducible k-points): 3 s on 4 vCPUs (Intel Xeon).", "Together these used 4.0 vCPU-hours."]}}